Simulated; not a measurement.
{"formula": "InNb2S4", "space_group": "Imm2", "property": "plasma frequency and Fermi velocity", "method": {"name": "r²SCAN", "program": "The DFT code and BoltzTraP2 26.3.1", "known_error": "In our tests on 28 metals, its plasma frequencies missed the measured ones by 13% in the median and were mostly too high, most of all in the magnets Fe and FeSn, at 1.7 and 2.6 times the measured."}, "notes": ["BoltzTraP2 interpolated the bands from 1547 irreducible k-points. The sums over the Fermi surface are at 300 K, without spin–orbit coupling. The plasma frequency is Drude's, unscreened. All electrons are taken to have one mean free path λ, which isn't calculated. Correlations that make electrons heavier are left out."], "structure": {"cell": {"a": 3.37, "b": 15.849, "c": 5.825}, "sites": [["In", "2a", 0, 0, 0], ["Nb", "4d", 0, 0.2507, 0.0295], ["S", "4d", 0, 0.1521, 0.6967], ["S", "4d", 0, 0.3472, 0.6956]], "relaxed_in": "r²SCAN", "starting_structure": "a calculated one, made by putting other elements into a structure from the Materials Project or the Crystallography Open Database and relaxing it with the learned potential PET-OMat"}, "values": {"plasma_frequency_eV": 2.24, "rms_fermi_velocity_1e5_m_per_s": 3.47, "resistivity_times_mean_free_path_1e-16_ohm_m2": 34.9, "lowest_plasma_frequency_eV": 0.32, "highest_plasma_frequency_eV": 2.88, "resistivity_times_mean_free_path_along_best_axis_1e-16_ohm_m2": 21.2, "resistivity_times_mean_free_path_along_worst_axis_1e-16_ohm_m2": null}, "ground_state": {"method": "r²SCAN", "program": "dft", "energy_above_hull_meV_per_atom": 19, "magnetic_order": "none"}, "notes_on_the_results": {"notes": ["The plasma frequency is 2.88 eV along c, 2.59 along a and 0.32 along b, with a root mean square of 2.24. On their own k-mesh, these sums have 0.36 states per eV and atom at the Fermi level.", "The resistivity times λ is 21.2 × 10⁻¹⁶ Ω m² along c, 26.3 along a and 1300 along b, with a harmonic mean of 34.9. A product of over 999 isn't given as a value, since it is only rough, and the k-mesh's noise can make it far too low."]}, "run_times": {"this_property": ["r²SCAN single point with band energies (7 atoms, 320 k-points, bands at 93 k-points): 26 s on 4 vCPUs (AMD EPYC).", "r²SCAN single point with band energies, 6 runs (7 atoms, 320 k-points): from 15 s (bands at 258 k-points) to 42 s (bands at 1,547 k-points) on 16 vCPUs (AMD EPYC), summing to 2.2 min.", "BoltzTraP2, band interpolation and Boltzmann transport, 4 runs (7 atoms, 3 bands): from 3 s (93 irreducible k-points) to 14 s (1,547 irreducible k-points) on 4 vCPUs (AMD EPYC), summing to 25 s.", "Together these used 39 vCPU-minutes."]}}